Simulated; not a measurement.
{"formula": "RhSn", "space_group": "P2_13", "property": "surface energy and work function", "of": {"face": "(1 1 0)", "termination": "Sn, with RhSn at 0.65 Å beneath it as cut"}, "method": {"name": "r²SCAN on a slab", "program": "dft", "known_error": "In our r²SCAN tests, work functions were 0.2 eV too low on average and up to 0.7 (37 faces of 16 crystals), and five elements' mean surface energies within 21% of measurement; compounds' are untested."}, "notes": ["The surface stress is rough: in our test on one face of a metal, it went from 0.8 to 1.9 N/m with the mesh and the thickness.", "The cut breaks 26.6 Rh–Sn (2.69 to 2.84 Å), 21.3 Sn–Sn (3.20 Å) and 10.6 Rh–Rh (3.17 Å) bonds per nm², for the two new faces together.", "The slab is bare and stoichiometric. A learned potential (PET-OMat) chose its cut and starting positions, from which r²SCAN relaxed it. A reconstruction may have been missed, and no other thickness was tried.", "The values leave out spin–orbit coupling.", "The remaining notes are on the crystal's structure and ground state.", "A real form can lie above another if it is made at high pressure or temperature. DFT can also misrank two forms, as r²SCAN puts rutile above anatase, and hcp Co above bcc."], "caution": "The crystal's structure or ground state is in some doubt; see the notes after the results.", "structure": {"cell": {"a": 5.154}, "sites": [["Rh", "4a", 0.1055, 0.1055, 0.1055], ["Sn", "4a", 0.4101, 0.4101, 0.4101]], "relaxed_in": "r²SCAN", "starting_structure": "a measured one from the Crystallography Open Database", "slab": {"atoms": 24, "thickness_A": 10.9, "surface_cell": {"a": 5.15, "b": 7.29, "gamma": 90.0}}}, "values": {"surface_energy_J_per_m2": 1.13, "work_function_eV": 4.65, "tensile_surface_stress_averaged_over_directions_N_per_m": 2.7, "outer_atoms_move_out_from_slab_middle_A": {"Sn": -0.05}}, "ground_state": {"method": "r²SCAN", "program": "dft", "energy_above_hull_meV_per_atom": 27, "magnetic_order": "none"}, "notes_on_the_results": {"notes": ["The remaining notes are on the crystal's structure and ground state.", "The crystal lies 27 meV per atom above another structure of this formula, one built by analogy with a form of RhGe, in space group Pnma."]}, "run_times": {"this_property": ["The learned potential PET-OMat, screening and relaxations of candidate slabs, 3 runs (at most 112 atoms): from 30 s (1 face) to 86 s (8 faces) on 16 vCPUs (Intel Xeon), summing to 2.7 min.", "r²SCAN relaxation in a fixed cell, 4 runs (cell with vacuum): from 1.9 min (24 atoms, 49 k-points, 4 steps) to 32 min (64 atoms, 15 k-points, 5 steps) on 16 vCPUs, summing to 41 min.", "r²SCAN single point, 5 runs: from 33 s (32 atoms, 64 k-points, cell with vacuum) to 13 min (64 atoms, 40 k-points, cell with vacuum) on 16 vCPUs (AMD EPYC), summing to 18 min.", "r²SCAN single point, 3 runs (8 atoms): from 73 s (1,573 k-points) to 3.4 min (1,408 k-points) on 4 vCPUs (AMD EPYC), summing to 6.8 min.", "Together these used 17 vCPU-hours.", "These runs were for 4 cuts of its faces together."]}}